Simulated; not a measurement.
{"formula": "Rb3OBr", "space_group": "Pm-3m", "property": "refractive index and optical absorption", "method": {"name": "r²SCAN+rVV10 by independent particles, moved to HSE06's gap, without excitons, local fields, phonons or spin–orbit coupling", "program": "dft", "known_error": "In our tests on 54 crystals with direct gaps over 1.2 eV, it missed the refractive index measured below the gap by 3% on average, while Abbe numbers were about a quarter too high, and absorption near the edge was often only half the measured."}, "notes": ["The onsets share the error of HSE06's gap. In our tests on 150 semiconductors to which it gave 1 to 4 eV, HSE06 missed the measured gap by 0.3 eV on average, and was up to about 1 eV too narrow in ionic ones.", "The remaining notes are on the crystal's structure and ground state.", "A real form can lie above another if it is made at high pressure or temperature. DFT can also misrank two forms, as r²SCAN puts rutile above anatase, and hcp Co above bcc."], "caution": "Some of these results are doubtful; see the notes after them.", "values": {"refractive_index_at_long_wavelengths": 1.67, "electronic_permittivity": 2.78, "refractive_index_at_589_nm": 1.68, "abbe_number": null, "onset_of_direct_absorption_at_1_per_μm_eV": 1.64, "onset_above_band_gap_eV": 0.03, "onset_of_direct_absorption_at_10_per_μm_eV": 5.59, "direct_absorption_at_589_nm_per_μm": 2.1, "efficiency_of_an_ideal_solar_cell_0.5_μm_thick_by_direct_absorption_percent": 25.6}, "structure": {"cell": {"a": 5.426}, "sites": [["Rb", "3c", 0, 0.5, 0.5], ["O", "1b", 0.5, 0.5, 0.5], ["Br", "1a", 0, 0, 0]], "relaxed_in": "r²SCAN+rVV10", "starting_structure": "a calculated one from the Materials Project"}, "ground_state": {"method": "r²SCAN+rVV10", "program": "dft", "energy_above_hull_meV_per_atom": 24, "magnetic_order": "none"}, "notes_on_the_results": {"notes": ["Every transition is moved up by 0.87 eV, which makes the least direct gap 1.61 eV, as in HSE06. That is also its band gap.", "The transition across r²SCAN+rVV10's least direct gap, at Γ, is weak: its Kane energy 2|p|²/m is 0.41 eV, as a mean over polarisations. That is summed over the 3 transitions within about 0.03 eV of the lowest. The first transition at that point whose mean Kane energy is 1 eV or more lies 2.96 eV higher.", "Up to 9 eV, the mean ε₂, smoothed, has a peak of 0.36 at 1.9 eV.", "Light of 589 nm lies above the direct gap, so the index there is the real part of a complex one, which we haven't tested and which can change fast with the wavelength. The index doesn't rise from 656 nm to 486, where it is 1.71 and 1.66, so it has no Abbe number.", "Sunlight (AM1.5G) offers 25.2 mA/cm² above the band gap of 1.61 eV, of which a film 500 nm thick on a mirror, with no reflection at its front, absorbs 21.2. With only the radiative loss of a perfect absorber with that gap, a film's efficiency would be 25.6%. That is as uncertain as the absorption near the edge.", "The shift exceeds the gap that it corrects, so the strength of the absorption near the edge is uncertain.", "The remaining notes are on the crystal's structure and ground state.", "The crystal lies 24 meV per atom above another structure of this formula, one built by analogy with a form of Rb₃OCl, in space group Pnma.", "At its size, the gap in r²SCAN+rVV10 is typically 20 to 40% too narrow, by our tests, and can be under half the real one."]}, "run_times": {"this_property": ["HSE06 single point with band energies (5 atoms, 5×5×5 k-mesh, bands at 2 k-points): 12 s on 16 vCPUs (AMD EPYC).", "r²SCAN+rVV10 single point with independent-particle optics, 2 runs (5 atoms, 256 k-points): 10 s (1 k-point for the optics, 9 empty bands) and 28 s (29 empty bands) on 4 vCPUs (AMD EPYC).", "Together these used 5.7 vCPU-minutes."]}}